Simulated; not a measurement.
{"formula": "Ag2Se", "space_group": "Pnma", "property": "effective masses", "method": {"name": "r²SCAN without spin–orbit coupling or phonons, as the bare bands' conductivity masses, averaged over each edge's carriers at 300 K", "program": "The DFT code and BoltzTraP2 26.3.1", "known_error": "Our tests don't cover masses that fail their checks, or that are from a gap under 0.1 eV."}, "notes": ["Carrier masses, by BoltzTraP2 on the DFT code's bands in r²SCAN without spin–orbit coupling, whose gap is 0.08 eV. They are averaged over the carriers in all of a band edge's valleys at 300 K, with one relaxation time. Below, k is in the reciprocal axes of the conventional cell. The figures in these notes are only a guide, and aren't given as values.", "The remaining notes are on the crystal's structure and ground state.", "A crystal with this formula and space group has been made, but this one began from another, predicted structure, and needn't have the same arrangement of atoms.", "r²SCAN puts Cu's and Ag's filled d levels too high, so such a compound's gap is typically 0.6 to 1.1 eV too narrow, and can close."], "caution": "Some of these results are doubtful; see the notes after them.", "values": {"electron_mass_mₑ": null, "hole_mass_mₑ": null}, "structure": {"cell": {"a": 7.161, "b": 4.887, "c": 6.993}, "sites": [["Ag", "4c", 0.0764, 0.25, 0.2988], ["Ag", "4c", 0.3901, 0.25, 0.5706], ["Se", "4c", 0.2823, 0.25, -0.0309]], "relaxed_in": "r²SCAN", "starting_structure": "a calculated one from the Materials Project"}, "ground_state": {"method": "r²SCAN", "program": "dft", "energy_above_hull_meV_per_atom": 9, "magnetic_order": "none"}, "notes_on_the_results": {"notes": ["Electrons, whose edge lies at a point near k = (0, 0.05, 0.11): 0.22 mₑ along a, 0.26 along c and 0.47 along b, with a harmonic mean of 0.29. Their density-of-states mass, with all bands and valleys, is 0.63 mₑ. At the edge's own wavevector, the next band lies 0.66 eV higher. Among the states within 0.1 eV of the edge, that vertical distance falls to about 0.46 eV.", "Holes, whose edge lies at the zone-boundary point k = (0, 0.5, 0.5): 0.36 mₑ along c, 0.38 along b and 1.02 along a, with a harmonic mean of 0.47. Their density-of-states mass, with all bands and valleys, is 2.22 mₑ. Two bands meet at the edge, to within 5 meV.", "With a gap under 0.1 eV the masses are unsure, since a slight error in the levels could close it, or change a light mass greatly.", "The remaining notes are on the crystal's structure and ground state.", "The crystal's relaxation moved far from the starting structure.", "The crystal lies 9 meV per atom above another structure of this formula, a measured one (COD 2230972) in space group P2_12_12_1."]}, "run_times": {"this_property": ["r²SCAN single point with band energies, 2 runs (12 atoms, 90 k-points): 14 s (bands at 2 k-points) and 24 s (bands at 48 k-points) on 4 vCPUs (Intel Xeon).", "r²SCAN single point with band energies, 5 runs (12 atoms, 90 k-points): from 15 s (bands at 249 k-points) to 22 s (bands at 251 k-points) on 16 vCPUs (Intel Xeon), summing to 92 s.", "BoltzTraP2, band interpolation and Boltzmann transport (12 atoms, 4 bands, 722 irreducible k-points): 14 s on 4 vCPUs (AMD EPYC).", "Together these used 28 vCPU-minutes."]}}